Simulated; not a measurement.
{"formula": "GdFeO3", "space_group": "Pnma", "property": "relaxed structure and ground state", "method": {"name": "PBE0", "program": "dft", "in_general": "The crystal is relaxed with density functional theory in a plane-wave PAW code, using PBE0, a hybrid functional with a quarter of exact exchange, with spin. DFT starts from a learned potential's guess (PET-MAD or PET-OMat) where that lies near the starting structure, and from the starting structure too where the guess goes far. A few collinear magnetic orders are tried wherever a moment survives, and the relaxation keeps the starting symmetry unless such an order lowers it. All this is at 0 K, for perfectly ordered crystals, without zero-point energy, spin–orbit coupling, a Hubbard U or long-range dispersion forces. Here r²SCAN relaxes each crystal first and searches its magnetic orders. PBE0 then relaxes it again on a coarser k-mesh, and its energy is corrected to the usual mesh by the change that r²SCAN shows between the two. In HSE06, where we tested it, that leaves an error of about 2 meV per atom in an insulator, and up to 20 in a metal. Where both functionals give a crystal no moments and a gap of over 0.15 eV, and r²SCAN shows that the coarser mesh displaces its structure, that is corrected in the same way."}, "values": {"volume_Å3_per_atom": 11.49, "density_g_per_cm3": 7.55, "formation_energy_eV_per_atom": -2.716, "band_gap_eV": 4.4, "least_direct_gap_eV": 4.4, "magnetic_order": "antiferromagnetic", "net_spin_moment_μB_per_formula_unit": 0.0, "largest_atomic_spin_moment_μB": 6.87}, "structure": {"cell": {"a": 5.609, "b": 7.665, "c": 5.343}, "sites": [["Gd", "4c", 0.0636, 0.25, 0.4833], ["Fe", "4a", 0, 0, 0], ["O", "4c", 0.4655, 0.25, 0.6034], ["O", "8d", 0.1993, 0.5539, 0.6979]], "relaxed_in": "PBE0", "starting_structure": "a measured one from the Crystallography Open Database", "before_relaxation": {"space_group": "Pnma", "cell": {"a": 5.609, "b": 7.669, "c": 5.349}, "sites": [["Gd", "4c", 0.0629, 0.25, 0.4846], ["Fe", "4a", 0, 0, 0], ["O", "4c", 0.4569, 0.25, 0.6116], ["O", "8d", 0.1979, 0.5521, 0.696]]}}, "measured": ["Measured at an unlisted temperature: a = 5.609 Å, b = 7.669 Å and c = 5.349 Å (Blasco et al., Journal of Solid State Chemistry 179, 898, 2006; COD 1528359). The relaxed volume is 0.2% smaller. In the measured cell, the relaxed fractional coordinates put every atom within 0.07 Å of its measured place."], "notes_on_the_results": {"notes": ["Relaxed GdFeO₃: space group Pnma, 20 atoms in the primitive cell, 11.49 Å³ per atom, 7.55 g/cm³", "Neighbours: Gd has 8 O at 2.28 to 2.71 Å [1 more O at 3.18 Å]. Fe has 6 O (2 at 2.00, 2 at 2.01 and 2 at 2.03 Å) [FeO₆ octahedron]. O1 has 2 Fe at 2.00 Å (146° apart) and 2 Gd at 2.28 and 2.34 Å. O2 has 2 Fe at 2.01 and 2.03 Å (147° apart) and 3 Gd (1 at 2.32, 1 at 2.52 and 1 at 2.71 Å). The shortest Gd–Fe distance is 3.11 Å, Gd–Gd 3.75 Å and Fe–Fe 3.83 Å.", "Formation energy: −2.716 eV per atom, from ferromagnetic hcp Gd (space group P6_3/mmc), ferromagnetic bcc Fe (space group Im-3m) and O₂ molecules.", "Magnetism: undecided, since the lowest states are too close to rank with confidence. One has a net moment of 3.5 μB per formula unit, and the results here are for another, which is antiferromagnetic, with no net moment. That doubt is from r²SCAN's search. Fe spins are opposed in all of the Fe–Fe pairs at 3.83 Å and in all at 3.87 Å. Gd spins are opposed in all of the Gd–Gd pairs at 3.75 Å and in all at 3.90 Å. The spins form (011) layers 1.2 Å apart, two up and two down. The pairs of Fe spins that O bridges at over 140° are Fe–O–Fe at 3.83 Å (146°) and 3.87 Å (147°), all opposed. The moments within atomic spheres, whose radii are about 0.4 of each atom's shortest bond and so grow with it, are Gd ±6.87, Fe ±3.98 μB. r²SCAN searched the magnetic orders from 37 collinear starts, and its best with opposed spins was then relaxed in PBE0, as were parallel spins. In PBE0 it lies 103 meV per Gd or Fe atom below them. In r²SCAN itself, the best order with opposed spins lies 150 meV per Gd or Fe atom below parallel spins. The parallel state has little or no gap there.", "r²SCAN had relaxed the crystal to 11.47 Å³ per atom.", "Band gap (PBE0): 4.40 eV, direct, at the zone-boundary point k = (0, 0.5, 0.5). On this structure r²SCAN's gap is 1.68 eV, and direct. Here k is in the reciprocal axes of the conventional cell."]}, "run_times": {"this_calculation": ["r²SCAN single point, 8 runs (20 atoms, spin-polarised): from 22 s (24 k-points) to 71 s (72 k-points, light settings) on 4 vCPUs, summing to 6.1 min.", "r²SCAN single point, 40 runs (spin-polarised): from 12 s (20 atoms, 72 k-points, light settings) to 2.2 min (20 atoms, 180 k-points) on 16 vCPUs, summing to 23 min.", "r²SCAN relaxation, 3 runs (20 atoms, spin-polarised): from 77 s (180 k-points, 6 steps) to 3.0 min (36 k-points, 8 steps) on 16 vCPUs (AMD EPYC), summing to 5.5 min.", "PBE0 single point, 4 runs (20 atoms, 24 k-points, spin-polarised): 2.0 to 2.5 min each on 16 vCPUs (AMD EPYC), summing to 8.9 min.", "PBEsol+U single point, 2 runs (20 atoms, 18 k-points, spin-polarised): 14 to 19 s each on 4 vCPUs (AMD EPYC).", "PBE0 relaxation, 2 runs (20 atoms, 24 k-points, spin-polarised, 5 steps): 6.8 to 9.0 min each on 16 vCPUs (AMD EPYC).", "r²SCAN single point with band energies, 2 runs (20 atoms, 180 k-points, spin-polarised): 61 s (bands at 20 k-points) and 95 s (bands at 101 k-points) on 16 vCPUs (AMD EPYC).", "PBE0 single point with band energies (20 atoms, 32 k-points, bands at 1 k-point, spin-polarised): 2.7 min on 16 vCPUs (AMD EPYC).", "Together these used 16 vCPU-hours."]}}